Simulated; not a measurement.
{"property": "hyperfine couplings of a paramagnetic defect, as ESR and ENDOR would see them", "host": "bixbyite In₂O₃", "formula": "In2O3", "defect": "N on a site of O next to an interstitial H", "symbol": "N_O–H_i", "charge": 1, "spin_S": "1/2", "method": "Every coupling is calculated by DFT, and not measured, in the plane-wave PAW program VASP 6.6.1 (a patched build), with the tensors as in Szász, Hornos, Marsman and Gali (Phys. Rev. B 88, 075202). Each is under its method's name: the screened hybrid HSE06; DD-PBE0, an unscreened hybrid with a share of 1/ε∞ = 0.232 of exact exchange (with ε∞ from r²SCAN in our DFT code); the meta-GGA r²SCAN; or the GGA PBEsol. With less exact exchange a trapped carrier tends to spread further. The cell has 160 sites, on r²SCAN's lattice from our DFT code, with the Γ point alone, a cutoff of 400 eV and the PAW files H, In_d, N and O. The starting structure and the spin came from an earlier search over sites, shapes and spins, in r²SCAN and HSE06 in our DFT code. HSE06 relaxed it at that spin, aiming at forces under 0.05 eV/Å. Each method was then made self-consistent at that one structure and spin, from HSE06's orbitals. The contact term includes VASP's perturbative term for the core's polarisation at N and O, which VASP finds with a GGA's potential in every method. It leaves out the frozen core's polarisation at In. The calculation is scalar-relativistic, with no spin–orbit coupling, and so has no g shift and no orbital term. It has no vibrations either. Nuclear spins, moments and abundances are from EasySpin's table, after Stone (IAEA INDC(NDS)-0658 and 0650).", "lab_check": "For nuclei other than transition-metal guests' own, the method passed its check against 73 measured couplings of 45 centres: HSE06's median error in a coupling's size was 7%, with 65 within 30%. DD-PBE0's was 7%, r²SCAN's 10% and PBEsol's 19%. HSE06's median error in 16 measured quadrupole couplings' sizes was 8%, and 58 of 71 centres had the point group of their source's model. Signs weren't checked, and many of the measured values were read from abstracts or from others' tables. Another 8 measured centres have no finished calculation.", "known_error": "In tests in HSE06 on a few centres, the largest coupling of the atom with the most spin changed by up to 7% in a cell twice as large (5 centres, in SiC, AlN, Si₃N₄ and HfO₂), by up to 3% with a higher cutoff and finer grids (9 centres), and by under 1% when relaxed further (10). In the first two of those tests, weaker couplings changed by up to 11% and 6%. All of those were at the Γ point. For five more centres in smaller cells of InGaZnO₄, In₂O₃ and ZnO, three of them at a mean-value point, the higher cutoff and finer grids changed none by over 4%. In narrower gaps the spin reaches further, and the errors are larger: for Se⁺ in Si, in PBEsol, 512 sites on a mesh changed the nearest Si's coupling by about 20%, and a weaker one by over a factor of two. Each PAW file was tested on a few small radicals or free ions, against all-electron X2C in PySCF in the same functional, with the coupling's operator by our own code. Each isotope below has VASP's error in a for the worst test with s-like spin, and for the worst with pure p or d spin, whose a comes from polarisation alone, where there was such a test. Those errors are percentages of the all-electron HSE06 value, and a positive one lies on the side away from zero. With p or d spin, much of r²SCAN's and PBEsol's difference from HSE06 in a is this error in the core's treatment, so b and the atoms' spins compare the functionals more fairly. The field gradients weren't tested in that way. Quadrupole couplings of B, Zn, Ga, Ge and In may be somewhat off. Searching 61 defects again, with three times the random moves, found a lower state at 7 of their 183 stable charges (4%).", "definitions": "Couplings are for H = S·A·I, with the state's whole spin S, and include the sign of the isotope's magnetic moment. The isotropic part a is the contact term. The axial part b is half of the dipolar principal value of largest size, so an axial tensor has a + 2b along its axis and a − b across it. At g = 2, 28.0 MHz splits a line by 1 mT. Vzz is the electric field gradient's principal value of largest size, and η is |Vxx − Vyy|/|Vzz|. In the methods other than HSE06, b and Vzz are from the principal values whose axes lie nearest to HSE06's. An atom's spin is the net spin, in electrons, of all the space that is nearer to it than to any other atom, so a vacancy's is shared among its neighbours. The parts by angular momentum are those within its PAW sphere, which misses much of a diffuse orbital and can take in some of a neighbour's. Places are in Å from the defect's middle. They and the axes are in the Cartesian frame of the primitive cell below. A small v is a vacancy.", "notes": ["In the search this charge was never the lowest, at any Fermi level in the gap, so it would be seen only out of equilibrium, as after light or irradiation."], "structure_in_HSE06": {"in_words": "One N lies on a 4-fold site of O, with 4 In at 2.15 to 2.55 Å. One H lies between the sites, with 1 O at 0.98 Å. Those two atoms are 3.83 Å apart.", "atoms_as_element_x_y_z_spin": ["N 0.07 -0.68 -1.79 0.85", "H -0.07 0.68 1.79 0.00", "O 0.32 0.08 1.11 0.00", "O 0.51 1.83 3.01 0.00", "In 1.76 -1.42 -0.68 -0.01", "In -0.93 0.87 -0.68 -0.01", "In -0.83 -1.66 -3.52 -0.01", "In 2.18 0.92 1.96 0.00", "O -1.81 -0.53 3.12 0.00", "In 1.42 0.94 -3.22 0.01", "In -0.93 -1.74 1.62 0.00", "O -1.80 2.28 0.71 0.00", "In -0.85 0.90 4.49 0.00", "O -1.81 -2.77 -1.96 0.04", "O -2.29 -0.49 0.38 0.01", "O 2.88 -0.10 -2.09 0.04", "In -0.85 3.44 2.25 0.00", "O 0.60 2.17 -1.62 0.03", "O 0.61 -0.43 -4.68 0.02", "In -3.06 0.89 1.92 0.00"]}, "spin_on_all_atoms_by_element": {"HSE06": {"H": 0.0, "In": -0.01, "N": 0.85, "O": 0.16}, "DD-PBE0": {"H": 0.0, "In": -0.01, "N": 0.84, "O": 0.16}, "r²SCAN": {"H": 0.0, "In": -0.01, "N": 0.82, "O": 0.19}, "PBEsol": {"H": 0.0, "In": 0.0, "N": 0.73, "O": 0.27}}, "isotopes": {"¹⁴N": {"I": "1", "γ/2π_MHz/T": 3.078, "Q_barn": 0.02044, "natural_abundance_percent": 99.632, "tests_on_radicals": {"with s-like spin": {"all_electron_a_in_HSE06_MHz": 127, "VASP's_error_percent": {"HSE06": 2, "r²SCAN": 13, "PBEsol": 5}}, "with pure p spin": {"all_electron_a_in_HSE06_MHz": 26.2, "VASP's_error_percent": {"HSE06": 6, "r²SCAN": 67, "PBEsol": 22}}, "VASP's_error_in_b_in_HSE06_percent": 3}}, "¹H": {"I": "1/2", "γ/2π_MHz/T": 42.577, "natural_abundance_percent": 99.9885, "tests_on_radicals": {"with s-like spin": {"all_electron_a_in_HSE06_MHz": 1440, "VASP's_error_percent": {"HSE06": 0, "r²SCAN": 1, "PBEsol": 0}}}}, "¹¹⁵In": {"I": "9/2", "γ/2π_MHz/T": 9.386, "Q_barn": 0.77, "natural_abundance_percent": 95.71, "tests_on_radicals": {"with s-like spin": {"all_electron_a_in_HSE06_MHz": 3007, "VASP's_error_percent": {"HSE06": -3, "r²SCAN": 0, "PBEsol": 1}}, "with pure p spin": {"all_electron_a_in_HSE06_MHz": -489, "VASP's_error_percent": {"HSE06": -3, "r²SCAN": 2, "PBEsol": -2}}, "VASP's_error_in_b_in_HSE06_percent": 0}}, "¹⁷O": {"I": "5/2", "γ/2π_MHz/T": -5.774, "Q_barn": -0.0256, "natural_abundance_percent": 0.038, "tests_on_radicals": {"with s-like spin": {"all_electron_a_in_HSE06_MHz": -275, "VASP's_error_percent": {"HSE06": 3, "r²SCAN": 15, "PBEsol": 6}}, "with pure p spin": {"all_electron_a_in_HSE06_MHz": -58.8, "VASP's_error_percent": {"HSE06": 5, "r²SCAN": 69, "PBEsol": 19}}, "VASP's_error_in_b_in_HSE06_percent": 2}}}, "about_the_shells": "No symmetry was imposed on the runs. The approximate point group has those of the crystal's operations that keep the nearby atoms within 0.07 Å (0.2 Å in a flexible network, if its bonds match), and the main spins and their couplings within 15%, in HSE06 or on a mesh if one was run. Spins and tensors are averaged over it, since the supercell and its k-point often have less symmetry than the defect. Where they split like nuclei by more than that, the group found is too low. A shell is the nuclei of one element that lie about as far from the defect's middle and whose principal values match within about 5% of the largest, by symmetry or by chance. Its values are their mean, and its place, neighbours and axis are those of one of them. Only the defect's own atoms, those with the most spin and the most strongly coupled are given, and none that lies nearly as close to the defect's image in the next cell. The values are for one frozen structure, whose spin can be gathered on fewer atoms than ESR finds. A real centre that hops or tunnels between like distortions shows their average, and one on another of the host's sites may differ.", "approximate_point_group": "C1", "shells": [{"nucleus": "¹⁴N", "count": 1, "role": "the defect's own and the one with the most spin in HSE06", "place_Å": "0.07 -0.68 -1.79", "neighbours": "4 In at 2.15 to 2.55 Å", "spin_on_each_atom": {"HSE06": 0.848, "DD-PBE0": 0.844, "r²SCAN": 0.821, "PBEsol": 0.735}, "spin_in_its_sphere_in_HSE06": {"s": 0.02, "p": 0.536}, "isotropic_a_MHz": {"HSE06": 25.7, "DD-PBE0": 25.0, "r²SCAN": 52.3, "PBEsol": 21.1}, "core's_part_of_a_in_HSE06_MHz": -38.9, "axial_b_MHz": {"HSE06": 37.3, "DD-PBE0": 37.2, "r²SCAN": 36.9, "PBEsol": 32.2}, "principal_values_in_HSE06_MHz": [100, -11.7, -11.5], "axis_of_b_in_HSE06": "0.61 0.67 -0.43", "quadrupole_coupling_eQVzz/h_MHz": {"HSE06": 4.95, "DD-PBE0": 4.94, "r²SCAN": 4.73, "PBEsol": 4.12}, "η_in_HSE06": 0.09}, {"nucleus": "¹H", "count": 1, "role": "the defect's own", "place_Å": "-0.07 0.68 1.79", "from_the_nearest_atom_with_the_most_spin_Å": 3.83, "neighbours": "1 O at 0.98 Å", "spin_on_each_atom": {"HSE06": 0.0, "DD-PBE0": 0.0, "r²SCAN": 0.0, "PBEsol": 0.0}, "isotropic_a_MHz": {"HSE06": -0.52, "DD-PBE0": -0.53, "r²SCAN": -0.66, "PBEsol": -0.54}, "axial_b_MHz": {"HSE06": 1.11, "DD-PBE0": 1.11, "r²SCAN": 1.06, "PBEsol": 0.98}, "principal_values_in_HSE06_MHz": [-1.75, 1.7, -1.52], "axis_of_b_in_HSE06": "-0.02 0.36 0.93"}, {"nucleus": "¹¹⁵In", "count": 1, "place_Å": "1.76 -1.42 -0.68", "from_the_nearest_atom_with_the_most_spin_Å": 2.15, "neighbours": "4 O at 2.07 to 2.23 Å and 1 N at 2.15 Å", "spin_on_each_atom": {"HSE06": -0.008, "DD-PBE0": -0.007, "r²SCAN": -0.008, "PBEsol": -0.006}, "spin_in_its_sphere_in_HSE06": {"s": -0.008, "p": -0.008, "d": 0.002}, "isotropic_a_MHz": {"HSE06": -204, "DD-PBE0": -200, "r²SCAN": -202, "PBEsol": -192}, "axial_b_MHz": {"HSE06": -3.74, "DD-PBE0": -3.66, "r²SCAN": -4.12, "PBEsol": -2.62}, "principal_values_in_HSE06_MHz": [-211, -201, -199], "axis_of_b_in_HSE06": "0.79 -0.47 0.40", "quadrupole_coupling_eQVzz/h_MHz": {"HSE06": 156, "DD-PBE0": 156, "r²SCAN": 152, "PBEsol": 156}, "η_in_HSE06": 0.82}, {"nucleus": "¹¹⁵In", "count": 1, "place_Å": "1.42 0.94 -3.22", "from_the_nearest_atom_with_the_most_spin_Å": 2.55, "neighbours": "5 O at 2.09 to 2.20 Å and 1 N at 2.55 Å", "spin_on_each_atom": {"HSE06": 0.013, "DD-PBE0": 0.013, "r²SCAN": 0.01, "PBEsol": 0.013}, "spin_in_its_sphere_in_HSE06": {"s": -0.007, "p": 0.001, "d": 0.011}, "isotropic_a_MHz": {"HSE06": -194, "DD-PBE0": -193, "r²SCAN": -224, "PBEsol": -148}, "axial_b_MHz": {"HSE06": 11.6, "DD-PBE0": 11.6, "r²SCAN": 10.1, "PBEsol": 9.67}, "principal_values_in_HSE06_MHz": [-207, -206, -171], "axis_of_b_in_HSE06": "0.62 0.60 -0.50", "quadrupole_coupling_eQVzz/h_MHz": {"HSE06": -105, "DD-PBE0": -105, "r²SCAN": -98.6, "PBEsol": -96.3}, "η_in_HSE06": 0.75}, {"nucleus": "¹¹⁵In", "count": 1, "place_Å": "-0.93 0.87 -0.68", "from_the_nearest_atom_with_the_most_spin_Å": 2.15, "neighbours": "5 O at 2.14 to 2.32 Å and 1 N at 2.15 Å", "spin_on_each_atom": {"HSE06": -0.005, "DD-PBE0": -0.005, "r²SCAN": -0.006, "PBEsol": -0.005}, "spin_in_its_sphere_in_HSE06": {"s": -0.008, "p": -0.006, "d": 0.002}, "isotropic_a_MHz": {"HSE06": -199, "DD-PBE0": -195, "r²SCAN": -201, "PBEsol": -194}, "axial_b_MHz": {"HSE06": -3.01, "DD-PBE0": -2.93, "r²SCAN": -3.38, "PBEsol": -1.91}, "principal_values_in_HSE06_MHz": [-205, -197, -194], "axis_of_b_in_HSE06": "-0.54 0.63 0.56", "quadrupole_coupling_eQVzz/h_MHz": {"HSE06": -221, "DD-PBE0": -220, "r²SCAN": -212, "PBEsol": -210}, "η_in_HSE06": 1.0}, {"nucleus": "¹¹⁵In", "count": 1, "place_Å": "-0.83 -1.66 -3.52", "from_the_nearest_atom_with_the_most_spin_Å": 2.19, "neighbours": "5 O at 2.15 to 2.23 Å and 1 N at 2.19 Å", "spin_on_each_atom": {"HSE06": -0.006, "DD-PBE0": -0.006, "r²SCAN": -0.007, "PBEsol": -0.005}, "spin_in_its_sphere_in_HSE06": {"s": -0.006, "p": -0.005, "d": 0.001}, "isotropic_a_MHz": {"HSE06": -164, "DD-PBE0": -161, "r²SCAN": -168, "PBEsol": -163}, "axial_b_MHz": {"HSE06": -0.92, "DD-PBE0": -0.84, "r²SCAN": -1.01, "PBEsol": 0.34}, "principal_values_in_HSE06_MHz": [-165, -163, -162], "axis_of_b_in_HSE06": "0.70 0.61 0.38", "quadrupole_coupling_eQVzz/h_MHz": {"HSE06": 122, "DD-PBE0": 122, "r²SCAN": 118, "PBEsol": 119}, "η_in_HSE06": 0.94}, {"nucleus": "¹⁷O", "count": 1, "place_Å": "-1.81 -2.77 -1.96", "from_the_nearest_atom_with_the_most_spin_Å": 2.82, "neighbours": "4 In at 2.15 to 2.23 Å", "spin_on_each_atom": {"HSE06": 0.042, "DD-PBE0": 0.043, "r²SCAN": 0.051, "PBEsol": 0.07}, "spin_in_its_sphere_in_HSE06": {"s": 0.002, "p": 0.038}, "isotropic_a_MHz": {"HSE06": -12.7, "DD-PBE0": -12.4, "r²SCAN": -14.7, "PBEsol": -9.25}, "core's_part_of_a_in_HSE06_MHz": 6.22, "axial_b_MHz": {"HSE06": -7.59, "DD-PBE0": -7.71, "r²SCAN": -9.19, "PBEsol": -11.7}, "principal_values_in_HSE06_MHz": [-27.8, -5.25, -4.9], "axis_of_b_in_HSE06": "0.67 0.74 0.07", "quadrupole_coupling_eQVzz/h_MHz": {"HSE06": 1.04, "DD-PBE0": 1.03, "r²SCAN": 0.9, "PBEsol": 0.74}, "η_in_HSE06": 0.34}, {"nucleus": "¹⁷O", "count": 1, "place_Å": "2.88 -0.10 -2.09", "from_the_nearest_atom_with_the_most_spin_Å": 2.89, "neighbours": "4 In at 2.12 to 2.23 Å", "spin_on_each_atom": {"HSE06": 0.038, "DD-PBE0": 0.039, "r²SCAN": 0.043, "PBEsol": 0.052}, "spin_in_its_sphere_in_HSE06": {"s": 0.001, "p": 0.035}, "isotropic_a_MHz": {"HSE06": -8.38, "DD-PBE0": -8.14, "r²SCAN": -9.17, "PBEsol": -5.52}, "core's_part_of_a_in_HSE06_MHz": 5.84, "axial_b_MHz": {"HSE06": -7.43, "DD-PBE0": -7.49, "r²SCAN": -8.11, "PBEsol": -9.15}, "principal_values_in_HSE06_MHz": [-23.2, -1.38, -0.54], "axis_of_b_in_HSE06": "0.99 -0.05 0.11", "quadrupole_coupling_eQVzz/h_MHz": {"HSE06": -2.14, "DD-PBE0": -2.13, "r²SCAN": -2.03, "PBEsol": -2.19}, "η_in_HSE06": 0.92}], "agreement_between_methods": {"about": "Each is against HSE06. The overlap is 1 − Σ|s − s′|/Σ(|s| + |s′|) over all atoms, and is 1 where their spins are the same. The counts and the mean are over the shells above that have a principal value of 5 MHz or more in HSE06, and the mean is of the changes' sizes, in the principal value whose axis lies nearest to that of HSE06's largest. DD-PBE0 has nearly HSE06's share of exact exchange in this host, so their agreement is little test.", "DD-PBE0": {"overlap_of_the_atoms'_spins": 1.0, "shells_with_the_same_sign_of_a": "7 of 7", "same_strongest_shell": true, "mean_change_in_the_largest_principal_value_percent": 1}, "r²SCAN": {"overlap_of_the_atoms'_spins": 0.97, "shells_with_the_same_sign_of_a": "7 of 7", "same_strongest_shell": false, "mean_change_in_the_largest_principal_value_percent": 10}, "PBEsol": {"overlap_of_the_atoms'_spins": 0.89, "shells_with_the_same_sign_of_a": "7 of 7", "same_strongest_shell": false, "mean_change_in_the_largest_principal_value_percent": 10}}, "host_crystal": {"space_group": "Ia-3", "primitive_cell_Å": ["5.0785 5.0785 5.0785", "5.0785 -5.0785 -5.0785", "-5.0785 5.0785 -5.0785"], "supercell_matrix": [[-1, 1, 0], [-1, -1, -2], [-1, -2, -1]], "nearest_image_Å": 14.4}, "run_times": ["a rough start in PBEsol or PBEsol+U, an HSE06 relaxation, and the couplings in HSE06 and then in the three other methods, in VASP (161 atoms): 6,230 s on 32 vCPUs (AMD EPYC)."]}